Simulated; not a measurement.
{"molecule": "MgCl(NHMe)", "what": "The cross section and rate for the ionisation of chloro(methylamido)magnesium by electrons, with its polarisability, in the gas", "formula": "CH4ClMgN", "ligands": {"NHMe": "methylamido"}, "about": "Each species is calculated as one molecule in vacuum, in its lowest form found. Molecules are chosen to fill series, and some have never been made.", "series": ["The ions of MCl(NHMe), in the gas", "The ions of Mg(NHMe)X, in the gas", "The ions of MgClX, in the gas", "The ions of MgCl₂₋ₙ(NHMe)ₙ, in the gas"], "method": {"structure": "The lowest form found of the neutral, a singlet, from starts that the learned potential OrbMol-v2 proposed. It was relaxed in ωB97X-D3(BJ), in PySCF.", "cross_section": "The binary-encounter-Bethe (BEB) model of Kim and Rudd (Phys. Rev. A 50, 3954), a formula with no fitted constant, on the binding and kinetic energies of Hartree–Fock orbitals from PySCF 2.15.1. Those are in def2-TZVP. The level with the largest share (100%) of the orbital that ωB97X-D3(BJ)'s ion lacks is moved to ωB97M-V's vertical ionisation energy, as is any that lies above that, and the others keep Hartree–Fock's energies, which are often too deep. The rates depend strongly on those levels, so they're rougher than the peak. It's the total over all the ions that a collision gives, but leaves out excitation followed by autoionisation. Orbitals of like energies are listed together. Atoms beyond Ne have that basis uncontracted, and SBKJC core potentials, after Huo and Kim (Chem. Phys. Lett. 319, 576). Ionisation from those cores is left out.", "on_G₀W₀'s_levels": "The same sum, on ωB97X-D3(BJ)'s orbitals in that basis, with their binding energies from PySCF's G₀W₀ (density-fitted, by analytic continuation), and with no level moved. Each estimates a band of the photoelectron spectrum, without spin–orbit coupling, though beyond about 20 eV a real band often breaks up into satellites. Levels that DFT puts deeper than 40 eV only keep DFT's energies, and are marked so. A level's make-up is Löwdin's, in the free atoms' orbitals.", "dipole_and_polarisability": "ωB97M-V without its VV10 term, in PySCF, with all electrons in x2c-TZVPPall and diffuse functions. The polarisability is the electronic part alone, from the dipole in small static fields."}, "checks_against_measurements": ["On 13 measured peak cross sections of main-group molecules (etchants, CO2 and halides of Si, Ga, Ge and Sn), BEB on Hartree–Fock's levels is off by a mean of 1.54 Å² (20.6%), and it misses the limits that were set beforehand (20% in values, 50% in their differences, and 85% of those with the right sign). Its mean signed error is -9.8%, and its largest is 3.71 Å². Its differences between related molecules are 38% off, and 10 of the 11 that are clearly not zero have the right sign. On those 13, BEB on G₀W₀'s levels is off by 22.7%, and misses the limits too. On 7 more (alcohols, oxides of nitrogen and C2H2), which are too few to judge, the two are off by 12.5% and 20.6%, or 16.1% and 19.5% with a rough value for SiMe4.", "The rates, and the cross sections away from the peak, aren't checked.", "On 240 measured photoelectron bands up to 20 eV, of 50 small closed-shell molecules with no metal (matched in order), G₀W₀ is off by a mean of 0.24 eV (1.6%) and at most 1.0 eV, which passes the limit of 3% that was set beforehand. On 58 measured first bands of closed shells, many with heavy atoms, G₀W₀ is off by a mean of 0.15 eV (1.3%) and at most 0.5 eV, which passes the limit of 3% that was set beforehand. Radicals' aren't checked.", "On 16 measured polarisabilities (of hydrides, halides, three metallocenes and OsO4), ωB97M-V is off by a mean of 0.31 Å³ (3.6%), which passes the limit of 6% that was set beforehand, as do its trends. It had no case like this one, so this counts as unchecked."], "vertical_ionisation_energy_eV": {"ωB97M-V": 8.38, "PBE0-D3(BJ)": 8.25, "r²SCAN-D4": 8.17, "B2GP-PLYP-D3(BJ)": 8.37, "CCSD(T)": 8.46}, "Hartree–Fock_orbitals_[binding_eV,kinetic_eV,electrons]": [[9.3, 38.1, 2, "moved to the ionisation energy"], [11.9, 21.6, 4], [12.3, 34.4, 2], [13.2, 22.8, 2], [14.7, 35.3, 2], [15.5, 26.5, 2], [16.8, 30.2, 2], [23.6, 38.2, 2], [28.2, 14.3, 2], [30.4, 46.5, 2], [305.8, 436.0, 2], [421.8, 601.9, 2]], "BEB_cross_section_Å²": {"10 eV": 0.296, "12 eV": 0.674, "15 eV": 2.13, "20 eV": 4.83, "30 eV": 8.28, "50 eV": 10.9, "70 eV": 11.3, "100 eV": 10.8, "200 eV": 8.33, "500 eV": 4.77, "1000 eV": 2.86}, "its_peak": {"eV": 68, "Å²": 11.3}, "BEB_rate_coefficient_for_Maxwellian_electrons_m³_per_s": {"kT = 2 eV": {"value": 4.4e-16, "with_the_methods'_highest_and_lowest_ionisation_energies": [4.2e-16, 4.9e-16]}, "kT = 3 eV": {"value": 3.1e-15, "with_the_methods'_highest_and_lowest_ionisation_energies": [3e-15, 3.2e-15]}, "kT = 5 eV": {"value": 1.8e-14, "with_the_methods'_highest_and_lowest_ionisation_energies": [1.8e-14, 1.8e-14]}, "kT = 10 eV": {"value": 8.6e-14, "with_the_methods'_highest_and_lowest_ionisation_energies": [8.5e-14, 8.7e-14]}}, "on_G₀W₀'s_levels": {"G₀W₀_levels_[binding_eV,kinetic_eV,electrons,make-up]": [[8.6, 38.8, 2, "84% N 2p"], [11.5, 21.8, 4, "99% Cl 3p"], [11.6, 35.9, 2, "47% N 2p"], [12.7, 22.4, 2, "76% Cl 3p"], [14.0, 35.6, 2, "39% N 2p, 35% C 2p"], [14.6, 26.9, 2, "55% C 2p, 30% H 1s"], [15.7, 31.0, 2, "37% N 2p, 35% C 2p"], [21.2, 39.4, 2, "35% H 1s, 28% C 2s"], [24.0, 14.4, 2, "95% Cl 3s"], [26.3, 47.1, 2, "48% N 2s, 21% C 2s"], [279.8, 435.6, 2, "99% C 1s", "DFT's"], [390.7, 601.5, 2, "100% N 1s", "DFT's"]], "BEB_cross_section_Å²": {"10 eV": 0.244, "12 eV": 0.736, "15 eV": 2.42, "20 eV": 5.35, "30 eV": 9.1, "50 eV": 11.8, "70 eV": 12.2, "100 eV": 11.6, "200 eV": 8.88, "500 eV": 5.07, "1000 eV": 3.04}, "its_peak": {"eV": 66, "Å²": 12.2}, "BEB_rate_coefficient_for_Maxwellian_electrons_m³_per_s": {"kT = 2 eV": 4.5e-16, "kT = 3 eV": 3.3e-15, "kT = 5 eV": 2e-14, "kT = 10 eV": 9.4e-14}, "agreement": "Its first level, at 8.57 eV, is 2% above ωB97M-V's vertical ionisation energy. Its peak is 8% above that on Hartree–Fock's levels, and its rate at kT = 3 eV is 8% above theirs."}, "in_ωB97M-V": {"dipole_moment_D": 2.15, "mean_polarisability_Å³": 8.82}, "atoms_in_ωB97X-D3(BJ)_Å": "Mg 0.000 0.000 0.000; Cl -1.959 0.849 -0.452; C 2.030 -1.624 1.510; N 1.681 -0.738 0.406; H 1.145 -1.848 2.116; H 2.429 -2.590 1.171; H 2.771 -1.183 2.191; H 2.502 -0.545 -0.150", "run_times": ["ωB97X-D3(BJ) relaxations of a neutral species, with its vibrations, and its single points in four functionals and with spin–orbit coupling, and its ions at that structure, its Hartree–Fock orbitals and its dipole in small fields, in PySCF (8 atoms): 235 s on 4 vCPUs (AMD EPYC).", "ωB97X-D3(BJ) single points of a neutral and its cation, with the neutral's Hartree–Fock orbitals and G0W0 levels, in PySCF (8 atoms): 38 s on 4 vCPUs (AMD EPYC)."]}